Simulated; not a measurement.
{"material": "amorphous Si₀.₉La₀.₁O₁.₆₇N₀.₁₉ on 4H-SiC", "family": "amorphous insulators on GaN and silicon carbide", "design": {"channel": "4H-SiC", "host": "Si", "guest": "La", "share": 0.1, "nitrogen": 0.1}, "what": "one periodic stack of amorphous Si₀.₉La₀.₁O₁.₆₇N₀.₁₉ and 4H-SiC(0001), with two interfaces", "formula": "La4C120H24N8O74Si154", "method": "Quenched from the melt with the learned potential PET-MAD, and partly relaxed in r²SCAN with the channel's inner planes held. The barriers use this stack's line-up, HSE06 edges for the channel, and dielectric-dependent PBE0 edges for the vibrating glass. The channel is two mirrored halves, whose backs are capped with hydrogen and face each other across a gap.", "check_against_measurements": {"summary": "Barriers for holes were compared with 18 photoemission values from three groups, mostly of simple oxides on GaN. A change of insulator within one group's values was 0.63 eV off, against 1.03 eV for predicting no change, but among the metal oxides alone it was hardly better than predicting no change. Barriers for electrons failed the same check (1.6 eV off, no better than no change), and oxynitrides, the interface's own dipole and the other properties are unchecked.", "properties": {"barrier for holes": {"bar": "missed, with an error in a change of 0.63 eV, where 0.5 was allowed and predicting no change gives 1.03", "least_change_taken_as_resolved": "0.65 eV"}}, "failed": {"barrier for electrons": "an error in a change of 1.63 eV, against a bar of 0.50 and 1.60 for predicting no change"}}, "known_limit": "Against 12 measured cases on GaN and SiC, ten of this method's conduction edges were within about 0.8 eV, as often high as low. MgO's was about 3 eV too low, and that of an oxide of Al and Ti 1.5 eV too high. So a change in the barrier for electrons between insulators was no better than predicting none.", "caveats": ["By our own rule, a cell is partly crystallised if its cations' strongest Bragg peak is over half a perfect crystal's. Glassy ones have 0.15 to 0.4 of it, and some lie between.", "The hybrid's gaps of these glasses can miss those of real films by about 2 eV either way. Silica's is 9.9 eV against a measured 8.9 (Afanas'ev and Stesmans, 2000), and MgO's barriers on GaN are 2.3 eV for holes and 0.1 for electrons, against a measured 1.2 and 2.8 (Supardan and colleagues, 2019)."], "against_photoemission": "This very pair wasn't compared. In the check's SiO₂ on 4H-SiC, the insulator's conduction edge over the channel's valence edge is 0.13 eV above one group's measured value, and the barrier for holes is 0.88 eV above one group's measured value. Nitrogen moves the valence edge, and this design may miss by another amount.", "quench_ps": 13.8, "partly_crystallised": false, "strongest_bragg_peak_of_the_cations": 0.297, "barriers_ev": {"electrons": 2.545, "holes": 1.811}, "r2scan_gap_at_one_k_point_ev": 2.614, "largest_force_left_ev_angstrom": 0.047, "structure_from_learned_potential": {"lattice_angstrom": [[9.228, 5.328, 0.0], [-9.228, 5.328, 0.0], [0.0, 0.0, 47.678]], "sites_fractional": [["Si", 0.0066, 0.5089, 0.5751], ["Si", 0.1614, 0.8378, 0.5737], ["Si", 0.9984, 0.0009, 0.574], ["Si", 0.1547, 0.3308, 0.5765], ["Si", 0.3318, 0.6705, 0.5726], ["Si", 0.3345, 0.1689, 0.5772], ["Si", 0.4955, 0.501, 0.5741], ["Si", 0.6633, 0.834, 0.5743], ["Si", 0.4981, 0.0013, 0.5738], ["Si", 0.6639, 0.3336, 0.5748], ["Si", 0.8308, 0.6698, 0.5743], ["Si", 0.8307, 0.175, 0.5748], ["C", 0.1665, 0.6734, 0.5609], ["C", 0.3307, 0.0018, 0.5617], ["C", 0.1663, 0.1695, 0.5634], ["C", 0.3258, 0.4971, 0.5618], ["C", 0.5002, 0.8363, 0.5606], ["C", 0.4984, 0.3358, 0.5619], ["C", 0.6644, 0.6676, 0.5612], ["C", 0.8314, 0.0043, 0.5632], ["C", 0.6645, 0.1684, 0.5608], ["C", 0.8339, 0.5022, 0.5634], ["C", 0.9955, 0.8349, 0.56], ["C", 0.9977, 0.3384, 0.5614], ["Si", 0.1666, 0.6678, 0.5215], ["Si", 0.3328, 0.0005, 0.5221], ["Si", 0.1674, 0.1676, 0.5227], ["Si", 0.3313, 0.4983, 0.5221], ["Si", 0.5002, 0.8341, 0.5214], ["Si", 0.4994, 0.3334, 0.5223], ["Si", 0.6664, 0.6668, 0.5217], ["Si", 0.8328, 0.0007, 0.5223], ["Si", 0.6664, 0.167, 0.5217], ["Si", 0.8334, 0.5001, 0.5225], ["Si", 0.9993, 0.8337, 0.5212], ["Si", 1.0, 0.3345, 0.5219], ["C", 0.1667, 0.5, 0.5089], ["C", 0.3333, 0.8333, 0.5089], ["C", 0.1667, 1.0, 0.5089], ["C", 0.3333, 0.3333, 0.5089], ["C", 0.5, 0.6667, 0.5089], ["C", 0.5, 0.1667, 0.5089], ["C", 0.6667, 0.5, 0.5089], ["C", 0.8333, 0.8333, 0.5089], ["C", 0.6667, 1.0, 0.5089], ["C", 0.8333, 0.3333, 0.5089], ["C", 0.0, 0.6667, 0.5089], ["C", 0.0, 0.1667, 0.5089], ["Si", 0.1667, 0.5, 0.4692], ["Si", 0.3333, 0.8333, 0.4692], ["Si", 0.1667, 1.0, 0.4692], ["Si", 0.3333, 0.3333, 0.4692], ["Si", 0.5, 0.6667, 0.4692], ["Si", 0.5, 0.1667, 0.4692], ["Si", 0.6667, 0.5, 0.4692], ["Si", 0.8333, 0.8333, 0.4692], ["Si", 0.6667, 1.0, 0.4692], ["Si", 0.8333, 0.3333, 0.4692], ["Si", 0.0, 0.6667, 0.4692], ["Si", 0.0, 0.1667, 0.4692], ["C", 0.1667, 0.6667, 0.4559], ["C", 0.3333, 0.0, 0.4559], ["C", 0.1667, 0.1667, 0.4559], ["C", 0.3333, 0.5, 0.4559], ["C", 0.5, 0.8333, 0.4559], ["C", 0.5, 0.3333, 0.4559], ["C", 0.6667, 0.6667, 0.4559], ["C", 0.8333, 0.0, 0.4559], ["C", 0.6667, 0.1667, 0.4559], ["C", 0.8333, 0.5, 0.4559], ["C", 0.0, 0.8333, 0.4559], ["C", 0.0, 0.3333, 0.4559], ["Si", 0.1667, 0.6667, 0.4163], ["Si", 0.3333, 0.0, 0.4163], ["Si", 0.1667, 0.1667, 0.4163], ["Si", 0.3333, 0.5, 0.4163], ["Si", 0.5, 0.8333, 0.4163], ["Si", 0.5, 0.3333, 0.4163], ["Si", 0.6667, 0.6667, 0.4163], ["Si", 0.8333, 0.0, 0.4163], ["Si", 0.6667, 0.1667, 0.4163], ["Si", 0.8333, 0.5, 0.4163], ["Si", 0.0, 0.8333, 0.4163], ["Si", 0.0, 0.3333, 0.4163], ["C", 1.0, 0.5, 0.4033], ["C", 0.1667, 0.8333, 0.4033], ["C", 0.0, 0.0, 0.4033], ["C", 0.1667, 0.3333, 0.4033], ["C", 0.3333, 0.6667, 0.4033], ["C", 0.3333, 0.1667, 0.4033], ["C", 0.5, 0.5, 0.4033], ["C", 0.6667, 0.8333, 0.4033], ["C", 0.5, 1.0, 0.4033], ["C", 0.6667, 0.3333, 0.4033], ["C", 0.8333, 0.6667, 0.4033], ["C", 0.8333, 0.1667, 0.4033], ["Si", 1.0, 0.5, 0.3635], ["Si", 0.1667, 0.8333, 0.3635], ["Si", 0.0, 0.0, 0.3635], ["Si", 0.1667, 0.3333, 0.3635], ["Si", 0.3333, 0.6667, 0.3635], ["Si", 0.3333, 0.1667, 0.3635], ["Si", 0.5, 0.5, 0.3635], ["Si", 0.6667, 0.8333, 0.3635], ["Si", 0.5, 1.0, 0.3635], ["Si", 0.6667, 0.3333, 0.3635], ["Si", 0.8333, 0.6667, 0.3635], ["Si", 0.8333, 0.1667, 0.3635], ["C", 0.1667, 0.6667, 0.3503], ["C", 0.3333, 0.0, 0.3503], ["C", 0.1667, 0.1667, 0.3503], ["C", 0.3333, 0.5, 0.3503], ["C", 0.5, 0.8333, 0.3503], ["C", 0.5, 0.3333, 0.3503], ["C", 0.6667, 0.6667, 0.3503], ["C", 0.8333, 0.0, 0.3503], ["C", 0.6667, 0.1667, 0.3503], ["C", 0.8333, 0.5, 0.3503], ["C", 0.0, 0.8333, 0.3503], ["C", 0.0, 0.3333, 0.3503], ["H", 0.1667, 0.6667, 0.3279], ["H", 0.3333, 0.0, 0.3279], ["H", 0.1667, 0.1667, 0.3279], ["H", 0.3333, 0.5, 0.3279], ["H", 0.5, 0.8333, 0.3279], ["H", 0.5, 0.3333, 0.3279], ["H", 0.6667, 0.6667, 0.3279], ["H", 0.8333, 0.0, 0.3279], ["H", 0.6667, 0.1667, 0.3279], ["H", 0.8333, 0.5, 0.3279], ["H", 0.0, 0.8333, 0.3279], ["H", 0.0, 0.3333, 0.3279], ["Si", 0.9939, 0.4996, 0.9975], ["Si", 0.1667, 0.8326, 0.0017], ["Si", 0.0016, 0.0043, 0.0025], ["Si", 0.1677, 0.3373, 0.0014], ["Si", 0.335, 0.6726, 0.9963], ["Si", 0.3336, 0.1693, 0.0007], ["Si", 0.4999, 0.5003, 0.0002], ["Si", 0.6709, 0.8357, 0.9996], ["Si", 0.5003, 0.0009, 0.0011], ["Si", 0.6677, 0.3298, 0.0003], ["Si", 0.8367, 0.67, 0.0008], ["Si", 0.8329, 0.1664, 0.9995], ["C", 0.1636, 0.6636, 0.0122], ["C", 0.332, 0.0014, 0.0133], ["C", 0.1679, 0.1702, 0.014], ["C", 0.3348, 0.5051, 0.0125], ["C", 0.5029, 0.8342, 0.0125], ["C", 0.5018, 0.3338, 0.0131], ["C", 0.6671, 0.6669, 0.0125], ["C", 0.8337, 0.0015, 0.014], ["C", 0.667, 0.1655, 0.0137], ["C", 0.8319, 0.5003, 0.0129], ["C", 0.0026, 0.8366, 0.0143], ["C", 0.9993, 0.3363, 0.012], ["Si", 0.1658, 0.6651, 0.0522], ["Si", 0.3329, 0.0002, 0.0531], ["Si", 0.1669, 0.1672, 0.0535], ["Si", 0.3336, 0.5019, 0.0524], ["Si", 0.5006, 0.8331, 0.0523], ["Si", 0.5006, 0.3335, 0.0529], ["Si", 0.6664, 0.6665, 0.0527], ["Si", 0.8327, 0.0003, 0.0532], ["Si", 0.6668, 0.1661, 0.053], ["Si", 0.8334, 0.5002, 0.0527], ["Si", 0.0006, 0.8337, 0.0535], ["Si", 1.0, 0.3347, 0.0524], ["C", 0.1667, 0.5, 0.0659], ["C", 0.3333, 0.8333, 0.0659], ["C", 0.1667, 1.0, 0.0659], ["C", 0.3333, 0.3333, 0.0659], ["C", 0.5, 0.6667, 0.0659], ["C", 0.5, 0.1667, 0.0659], ["C", 0.6667, 0.5, 0.0659], ["C", 0.8333, 0.8333, 0.0659], ["C", 0.6667, 1.0, 0.0659], ["C", 0.8333, 0.3333, 0.0659], ["C", 0.0, 0.6667, 0.0659], ["C", 0.0, 0.1667, 0.0659], ["Si", 0.1667, 0.5, 0.1056], ["Si", 0.3333, 0.8333, 0.1056], ["Si", 0.1667, 1.0, 0.1056], ["Si", 0.3333, 0.3333, 0.1056], ["Si", 0.5, 0.6667, 0.1056], ["Si", 0.5, 0.1667, 0.1056], ["Si", 0.6667, 0.5, 0.1056], ["Si", 0.8333, 0.8333, 0.1056], ["Si", 0.6667, 1.0, 0.1056], ["Si", 0.8333, 0.3333, 0.1056], ["Si", 0.0, 0.6667, 0.1056], ["Si", 0.0, 0.1667, 0.1056], ["C", 0.1667, 0.6667, 0.1188], ["C", 0.3333, 0.0, 0.1188], ["C", 0.1667, 0.1667, 0.1188], ["C", 0.3333, 0.5, 0.1188], ["C", 0.5, 0.8333, 0.1188], ["C", 0.5, 0.3333, 0.1188], ["C", 0.6667, 0.6667, 0.1188], ["C", 0.8333, 0.0, 0.1188], ["C", 0.6667, 0.1667, 0.1188], ["C", 0.8333, 0.5, 0.1188], ["C", 0.0, 0.8333, 0.1188], ["C", 0.0, 0.3333, 0.1188], ["Si", 0.1667, 0.6667, 0.1584], ["Si", 0.3333, 0.0, 0.1584], ["Si", 0.1667, 0.1667, 0.1584], ["Si", 0.3333, 0.5, 0.1584], ["Si", 0.5, 0.8333, 0.1584], ["Si", 0.5, 0.3333, 0.1584], ["Si", 0.6667, 0.6667, 0.1584], ["Si", 0.8333, 0.0, 0.1584], ["Si", 0.6667, 0.1667, 0.1584], ["Si", 0.8333, 0.5, 0.1584], ["Si", 0.0, 0.8333, 0.1584], ["Si", 0.0, 0.3333, 0.1584], ["C", 1.0, 0.5, 0.1715], ["C", 0.1667, 0.8333, 0.1715], ["C", 0.0, 0.0, 0.1715], ["C", 0.1667, 0.3333, 0.1715], ["C", 0.3333, 0.6667, 0.1715], ["C", 0.3333, 0.1667, 0.1715], ["C", 0.5, 0.5, 0.1715], ["C", 0.6667, 0.8333, 0.1715], ["C", 0.5, 1.0, 0.1715], ["C", 0.6667, 0.3333, 0.1715], ["C", 0.8333, 0.6667, 0.1715], ["C", 0.8333, 0.1667, 0.1715], ["Si", 1.0, 0.5, 0.2112], ["Si", 0.1667, 0.8333, 0.2112], ["Si", 0.0, 0.0, 0.2112], ["Si", 0.1667, 0.3333, 0.2112], ["Si", 0.3333, 0.6667, 0.2112], ["Si", 0.3333, 0.1667, 0.2112], ["Si", 0.5, 0.5, 0.2112], ["Si", 0.6667, 0.8333, 0.2112], ["Si", 0.5, 1.0, 0.2112], ["Si", 0.6667, 0.3333, 0.2112], ["Si", 0.8333, 0.6667, 0.2112], ["Si", 0.8333, 0.1667, 0.2112], ["C", 0.1667, 0.6667, 0.2245], ["C", 0.3333, 0.0, 0.2245], ["C", 0.1667, 0.1667, 0.2245], ["C", 0.3333, 0.5, 0.2245], ["C", 0.5, 0.8333, 0.2245], ["C", 0.5, 0.3333, 0.2245], ["C", 0.6667, 0.6667, 0.2245], ["C", 0.8333, 0.0, 0.2245], ["C", 0.6667, 0.1667, 0.2245], ["C", 0.8333, 0.5, 0.2245], ["C", 0.0, 0.8333, 0.2245], ["C", 0.0, 0.3333, 0.2245], ["H", 0.1667, 0.6667, 0.2469], ["H", 0.3333, 0.0, 0.2469], ["H", 0.1667, 0.1667, 0.2469], ["H", 0.3333, 0.5, 0.2469], ["H", 0.5, 0.8333, 0.2469], ["H", 0.5, 0.3333, 0.2469], ["H", 0.6667, 0.6667, 0.2469], ["H", 0.8333, 0.0, 0.2469], ["H", 0.6667, 0.1667, 0.2469], ["H", 0.8333, 0.5, 0.2469], ["H", 0.0, 0.8333, 0.2469], ["H", 0.0, 0.3333, 0.2469], ["O", 0.8364, 0.2018, 0.6089], ["O", 0.8718, 0.1051, 0.75], ["O", 0.321, 0.1211, 0.6825], ["Si", 0.1917, 0.6244, 0.6294], ["O", 0.217, 0.1087, 0.7927], ["N", 0.0219, 0.7167, 0.9163], ["Si", 0.5076, 0.1644, 0.6215], ["Si", 0.3335, 0.3363, 0.9541], ["O", 0.8209, 0.4558, 0.6998], ["Si", 0.4921, 0.6681, 0.6199], ["O", 0.5827, 0.4783, 0.7221], ["N", 0.8685, 0.7035, 0.9651], ["Si", 0.3495, 0.8507, 0.9513], ["Si", 0.9333, 0.0075, 0.7351], ["N", 0.3382, 0.6982, 0.9615], ["O", 0.837, 0.6286, 0.829], ["O", 0.7033, 0.6765, 0.7901], ["Si", 0.855, 0.8476, 0.9536], ["Si", 0.6724, 0.7625, 0.7659], ["Si", 0.7007, 0.5015, 0.8931], ["N", 0.3542, 0.1672, 0.6128], ["O", 0.5217, 0.6362, 0.7524], ["O", 0.6502, 0.8948, 0.7769], ["La", 0.9867, 0.1827, 0.9301], ["O", 0.9431, 0.8954, 0.8045], ["Si", 0.881, 0.2604, 0.8279], ["O", 0.1688, 0.8206, 0.9656], ["N", 0.9167, 0.9861, 0.6985], ["O", 0.6388, 0.8109, 0.6087], ["O", 0.3337, 0.1379, 0.8949], ["O", 0.3491, 0.0692, 0.7511], ["Si", 0.006, 0.6817, 0.9492], ["O", 0.1972, 0.6187, 0.7448], ["Si", 0.9245, 0.8277, 0.6878], ["O", 0.2896, 0.435, 0.7287], ["O", 0.8456, 0.6907, 0.609], ["O", 0.7064, 0.8389, 0.9652], ["O", 0.316, 0.3765, 0.6729], ["O", 0.038, 0.8743, 0.8732], ["O", 0.7742, 0.6728, 0.8883], ["O", 0.0581, 0.648, 0.8555], ["O", 0.5045, 0.019, 0.6081], ["O", 0.5563, 0.1902, 0.7107], ["O", 0.6766, 0.3118, 0.9664], ["O", 0.8027, 0.1561, 0.8011], ["Si", 0.4923, 0.2163, 0.6816], ["Si", 0.7352, 0.2569, 0.8826], ["Si", 0.2115, 0.5279, 0.7205], ["O", 0.9887, 0.8619, 0.6547], ["O", 0.2749, 0.3271, 0.8666], ["O", 0.2225, 0.7498, 0.6509], ["Si", 0.1054, 0.2232, 0.857], ["O", 0.3623, 0.9202, 0.9207], ["La", 0.1917, 0.1622, 0.6501], ["O", 0.33, 0.1908, 0.9662], ["O", 0.0431, 0.5282, 0.6094], ["O", 0.583, 0.3873, 0.6735], ["O", 0.1071, 0.0799, 0.7438], ["O", 0.1869, 0.4925, 0.6484], ["O", 0.9558, 0.1576, 0.6536], ["O", 0.4742, 0.6567, 0.6536], ["Si", 0.7375, 0.0693, 0.7717], ["Si", 0.902, 0.3679, 0.6888], ["O", 0.11, 0.3043, 0.611], ["O", 0.5346, 0.1436, 0.6547], ["Si", 0.7996, 0.386, 0.9421], ["O", 0.9913, 0.9995, 0.9675], ["O", 0.8934, 0.8921, 0.9206], ["O", 0.4779, 0.4776, 0.9656], ["O", 0.3061, 0.9057, 0.8693], ["La", 0.4408, 0.8823, 0.6747], ["O", 0.9136, 0.3709, 0.6542], ["Si", 0.4482, 0.4711, 0.7403], ["O", 0.5278, 0.4234, 0.8887], ["Si", 0.988, 0.8318, 0.6215], ["O", 0.8148, 0.2857, 0.9155], ["N", 0.3418, 0.6743, 0.6082], ["O", 0.106, 0.0922, 0.8411], ["O", 0.6478, 0.3114, 0.6089], ["N", 0.9646, 0.5061, 0.9601], ["O", 0.3864, 0.3248, 0.7598], ["Si", 0.3249, 0.5255, 0.6683], ["O", 0.0118, 0.1786, 0.8851], ["O", 0.8405, 0.1716, 0.9659], ["O", 0.8946, 0.4164, 0.8227], ["O", 0.5677, 0.1314, 0.8883], ["O", 0.7717, 0.6718, 0.6865], ["Si", 0.8657, 0.7179, 0.7997], ["O", 0.4758, 0.9951, 0.9674], ["Si", 0.6949, 0.503, 0.6963], ["Si", 0.2638, 0.1552, 0.7608], ["O", 0.1644, 0.8899, 0.8253], ["O", 0.3237, 0.6247, 0.6947], ["O", 0.184, 0.3302, 0.9665], ["O", 0.9595, 0.6884, 0.7776], ["O", 0.0438, 0.2916, 0.8339], ["Si", 0.3615, 0.3014, 0.8914], ["O", 0.823, 0.1951, 0.6964], ["O", 0.4163, 0.912, 0.7225], ["O", 0.6775, 0.9504, 0.6688], ["O", 0.0573, 0.4342, 0.7043], ["N", 0.7725, 0.4261, 0.8712], ["Si", 0.8932, 0.5319, 0.8446], ["O", 0.7907, 0.1942, 0.8575], ["O", 0.7284, 0.4661, 0.9248], ["O", 0.0, 0.9817, 0.6086], ["O", 0.4933, 0.5241, 0.6083], ["O", 0.8197, 0.8414, 0.7461], ["O", 0.0362, 0.815, 0.7077], ["La", 0.1404, 0.7912, 0.7463], ["Si", 0.3941, 0.0237, 0.8936], ["Si", 0.142, 0.8248, 0.857], ["O", 0.1298, 0.8306, 0.608], ["Si", 0.4911, 0.0707, 0.7359], ["O", 0.2967, 0.3263, 0.9212], ["Si", 0.106, 0.998, 0.8156], ["Si", 0.8333, 0.0662, 0.6794], ["O", 0.6224, 0.1112, 0.7582], ["Si", 0.9378, 0.7883, 0.8998], ["Si", 0.9655, 0.285, 0.632]]}, "structure_after_r2scan": {"lattice_angstrom": [[9.228, 5.328, 0.0], [-9.228, 5.328, 0.0], [0.0, 0.0, 47.678]], "sites_fractional": [["Si", 0.0079, 0.507, 0.5757], ["Si", 0.1626, 0.8351, 0.5737], ["Si", 0.999, 0.9976, 0.5744], ["Si", 0.1544, 0.3266, 0.5766], ["Si", 0.3329, 0.6686, 0.5729], ["Si", 0.3352, 0.1663, 0.5772], ["Si", 0.4967, 0.4996, 0.574], ["Si", 0.6645, 0.8323, 0.574], ["Si", 0.4984, 0.9985, 0.5732], ["Si", 0.6647, 0.3311, 0.575], ["Si", 0.8315, 0.6674, 0.5743], ["Si", 0.8299, 0.1699, 0.5746], ["C", 0.1673, 0.6709, 0.5609], ["C", 0.3309, 0.9995, 0.5615], ["C", 0.1664, 0.1666, 0.5634], ["C", 0.3258, 0.4946, 0.562], ["C", 0.5007, 0.8342, 0.5604], ["C", 0.4994, 0.3343, 0.562], ["C", 0.6655, 0.666, 0.561], ["C", 0.8327, 0.0016, 0.5629], ["C", 0.6652, 0.1664, 0.5607], ["C", 0.8347, 0.5001, 0.5637], ["C", 0.9964, 0.8327, 0.5601], ["C", 0.9974, 0.3356, 0.5618], ["Si", 0.1668, 0.6675, 0.5217], ["Si", 0.3326, 0.9999, 0.5221], ["Si", 0.1674, 0.1671, 0.5228], ["Si", 0.331, 0.4976, 0.5222], ["Si", 0.5002, 0.8337, 0.5214], ["Si", 0.4995, 0.3332, 0.5224], ["Si", 0.6667, 0.6664, 0.5218], ["Si", 0.833, 0.0001, 0.5223], ["Si", 0.6666, 0.1667, 0.5217], ["Si", 0.8336, 0.4996, 0.5227], ["Si", 0.9993, 0.8333, 0.5214], ["Si", 0.9999, 0.3342, 0.5222], ["C", 0.1667, 0.5, 0.5089], ["C", 0.3333, 0.8333, 0.5089], ["C", 0.1667, 1.0, 0.5089], ["C", 0.3333, 0.3333, 0.5089], ["C", 0.5, 0.6667, 0.5089], ["C", 0.5, 0.1667, 0.5089], ["C", 0.6667, 0.5, 0.5089], ["C", 0.8333, 0.8333, 0.5089], ["C", 0.6667, 1.0, 0.5089], ["C", 0.8333, 0.3333, 0.5089], ["C", 0.0, 0.6667, 0.5089], ["C", 0.0, 0.1667, 0.5089], ["Si", 0.1667, 0.5, 0.4692], ["Si", 0.3333, 0.8333, 0.4692], ["Si", 0.1667, 1.0, 0.4692], ["Si", 0.3333, 0.3333, 0.4692], ["Si", 0.5, 0.6667, 0.4692], ["Si", 0.5, 0.1667, 0.4692], ["Si", 0.6667, 0.5, 0.4692], ["Si", 0.8333, 0.8333, 0.4692], ["Si", 0.6667, 1.0, 0.4692], ["Si", 0.8333, 0.3333, 0.4692], ["Si", 0.0, 0.6667, 0.4692], ["Si", 0.0, 0.1667, 0.4692], ["C", 0.1667, 0.6667, 0.4559], ["C", 0.3333, 0.0, 0.4559], ["C", 0.1667, 0.1667, 0.4559], ["C", 0.3333, 0.5, 0.4559], ["C", 0.5, 0.8333, 0.4559], ["C", 0.5, 0.3333, 0.4559], ["C", 0.6667, 0.6667, 0.4559], ["C", 0.8333, 0.0, 0.4559], ["C", 0.6667, 0.1667, 0.4559], ["C", 0.8333, 0.5, 0.4559], ["C", 0.0, 0.8333, 0.4559], ["C", 0.0, 0.3333, 0.4559], ["Si", 0.1667, 0.6667, 0.4163], ["Si", 0.3333, 0.0, 0.4163], ["Si", 0.1667, 0.1667, 0.4163], ["Si", 0.3333, 0.5, 0.4163], ["Si", 0.5, 0.8333, 0.4163], ["Si", 0.5, 0.3333, 0.4163], ["Si", 0.6667, 0.6667, 0.4163], ["Si", 0.8333, 0.0, 0.4163], ["Si", 0.6667, 0.1667, 0.4163], ["Si", 0.8333, 0.5, 0.4163], ["Si", 0.0, 0.8333, 0.4163], ["Si", 0.0, 0.3333, 0.4163], ["C", 1.0, 0.5, 0.4033], ["C", 0.1667, 0.8333, 0.4033], ["C", 0.0, 0.0, 0.4033], ["C", 0.1667, 0.3333, 0.4033], ["C", 0.3333, 0.6667, 0.4033], ["C", 0.3333, 0.1667, 0.4033], ["C", 0.5, 0.5, 0.4033], ["C", 0.6667, 0.8333, 0.4033], ["C", 0.5, 1.0, 0.4033], ["C", 0.6667, 0.3333, 0.4033], ["C", 0.8333, 0.6667, 0.4033], ["C", 0.8333, 0.1667, 0.4033], ["Si", 1.0, 0.5, 0.3635], ["Si", 0.1667, 0.8333, 0.3635], ["Si", 0.0, 0.0, 0.3635], ["Si", 0.1667, 0.3333, 0.3635], ["Si", 0.3333, 0.6667, 0.3635], ["Si", 0.3333, 0.1667, 0.3635], ["Si", 0.5, 0.5, 0.3635], ["Si", 0.6667, 0.8333, 0.3635], ["Si", 0.5, 1.0, 0.3635], ["Si", 0.6667, 0.3333, 0.3635], ["Si", 0.8333, 0.6667, 0.3635], ["Si", 0.8333, 0.1667, 0.3635], ["C", 0.1667, 0.6667, 0.3503], ["C", 0.3333, 0.0, 0.3503], ["C", 0.1667, 0.1667, 0.3503], ["C", 0.3333, 0.5, 0.3503], ["C", 0.5, 0.8333, 0.3503], ["C", 0.5, 0.3333, 0.3503], ["C", 0.6667, 0.6667, 0.3503], ["C", 0.8333, 0.0, 0.3503], ["C", 0.6667, 0.1667, 0.3503], ["C", 0.8333, 0.5, 0.3503], ["C", 0.0, 0.8333, 0.3503], ["C", 0.0, 0.3333, 0.3503], ["H", 0.1667, 0.6667, 0.3279], ["H", 0.3333, 0.0, 0.3279], ["H", 0.1667, 0.1667, 0.3279], ["H", 0.3333, 0.5, 0.3279], ["H", 0.5, 0.8333, 0.3279], ["H", 0.5, 0.3333, 0.3279], ["H", 0.6667, 0.6667, 0.3279], ["H", 0.8333, 0.0, 0.3279], ["H", 0.6667, 0.1667, 0.3279], ["H", 0.8333, 0.5, 0.3279], ["H", 0.0, 0.8333, 0.3279], ["H", 0.0, 0.3333, 0.3279], ["Si", 0.9948, 0.4973, 0.9978], ["Si", 0.1672, 0.8309, 0.0018], ["Si", 0.0016, 0.002, 0.0022], ["Si", 0.1684, 0.3348, 0.0012], ["Si", 0.3351, 0.6702, 0.9967], ["Si", 0.3342, 0.1671, 0.0008], ["Si", 0.4997, 0.4979, 0.0002], ["Si", 0.6715, 0.8337, 0.9994], ["Si", 0.5007, 0.999, 0.0012], ["Si", 0.6679, 0.3277, 0.0004], ["Si", 0.8367, 0.6673, 0.0008], ["Si", 0.8341, 0.1653, 0.9993], ["C", 0.1641, 0.6624, 0.0126], ["C", 0.3325, 0.9998, 0.0134], ["C", 0.1678, 0.1677, 0.0139], ["C", 0.3348, 0.5026, 0.0126], ["C", 0.5039, 0.8327, 0.0126], ["C", 0.5025, 0.3322, 0.0132], ["C", 0.667, 0.6647, 0.0124], ["C", 0.8342, 0.0001, 0.0137], ["C", 0.6675, 0.1637, 0.0137], ["C", 0.8321, 0.4982, 0.013], ["C", 0.0029, 0.835, 0.0142], ["C", 0.0007, 0.3346, 0.0121], ["Si", 0.1657, 0.6647, 0.0523], ["Si", 0.3328, 0.0, 0.0531], ["Si", 0.1667, 0.1666, 0.0533], ["Si", 0.3335, 0.5014, 0.0524], ["Si", 0.5011, 0.8328, 0.0523], ["Si", 0.5008, 0.3332, 0.0528], ["Si", 0.6662, 0.6659, 0.0526], ["Si", 0.8326, 0.0001, 0.053], ["Si", 0.6668, 0.1656, 0.0529], ["Si", 0.8332, 0.4998, 0.0526], ["Si", 0.0008, 0.8336, 0.0534], ["Si", 0.0003, 0.3343, 0.0523], ["C", 0.1667, 0.5, 0.0659], ["C", 0.3333, 0.8333, 0.0659], ["C", 0.1667, 1.0, 0.0659], ["C", 0.3333, 0.3333, 0.0659], ["C", 0.5, 0.6667, 0.0659], ["C", 0.5, 0.1667, 0.0659], ["C", 0.6667, 0.5, 0.0659], ["C", 0.8333, 0.8333, 0.0659], ["C", 0.6667, 1.0, 0.0659], ["C", 0.8333, 0.3333, 0.0659], ["C", 0.0, 0.6667, 0.0659], ["C", 0.0, 0.1667, 0.0659], ["Si", 0.1667, 0.5, 0.1056], ["Si", 0.3333, 0.8333, 0.1056], ["Si", 0.1667, 1.0, 0.1056], ["Si", 0.3333, 0.3333, 0.1056], ["Si", 0.5, 0.6667, 0.1056], ["Si", 0.5, 0.1667, 0.1056], ["Si", 0.6667, 0.5, 0.1056], ["Si", 0.8333, 0.8333, 0.1056], ["Si", 0.6667, 1.0, 0.1056], ["Si", 0.8333, 0.3333, 0.1056], ["Si", 0.0, 0.6667, 0.1056], ["Si", 0.0, 0.1667, 0.1056], ["C", 0.1667, 0.6667, 0.1188], ["C", 0.3333, 0.0, 0.1188], ["C", 0.1667, 0.1667, 0.1188], ["C", 0.3333, 0.5, 0.1188], ["C", 0.5, 0.8333, 0.1188], ["C", 0.5, 0.3333, 0.1188], ["C", 0.6667, 0.6667, 0.1188], ["C", 0.8333, 0.0, 0.1188], ["C", 0.6667, 0.1667, 0.1188], ["C", 0.8333, 0.5, 0.1188], ["C", 0.0, 0.8333, 0.1188], ["C", 0.0, 0.3333, 0.1188], ["Si", 0.1667, 0.6667, 0.1584], ["Si", 0.3333, 0.0, 0.1584], ["Si", 0.1667, 0.1667, 0.1584], ["Si", 0.3333, 0.5, 0.1584], ["Si", 0.5, 0.8333, 0.1584], ["Si", 0.5, 0.3333, 0.1584], ["Si", 0.6667, 0.6667, 0.1584], ["Si", 0.8333, 0.0, 0.1584], ["Si", 0.6667, 0.1667, 0.1584], ["Si", 0.8333, 0.5, 0.1584], ["Si", 0.0, 0.8333, 0.1584], ["Si", 0.0, 0.3333, 0.1584], ["C", 1.0, 0.5, 0.1715], ["C", 0.1667, 0.8333, 0.1715], ["C", 0.0, 0.0, 0.1715], ["C", 0.1667, 0.3333, 0.1715], ["C", 0.3333, 0.6667, 0.1715], ["C", 0.3333, 0.1667, 0.1715], ["C", 0.5, 0.5, 0.1715], ["C", 0.6667, 0.8333, 0.1715], ["C", 0.5, 1.0, 0.1715], ["C", 0.6667, 0.3333, 0.1715], ["C", 0.8333, 0.6667, 0.1715], ["C", 0.8333, 0.1667, 0.1715], ["Si", 1.0, 0.5, 0.2112], ["Si", 0.1667, 0.8333, 0.2112], ["Si", 0.0, 0.0, 0.2112], ["Si", 0.1667, 0.3333, 0.2112], ["Si", 0.3333, 0.6667, 0.2112], ["Si", 0.3333, 0.1667, 0.2112], ["Si", 0.5, 0.5, 0.2112], ["Si", 0.6667, 0.8333, 0.2112], ["Si", 0.5, 1.0, 0.2112], ["Si", 0.6667, 0.3333, 0.2112], ["Si", 0.8333, 0.6667, 0.2112], ["Si", 0.8333, 0.1667, 0.2112], ["C", 0.1667, 0.6667, 0.2245], ["C", 0.3333, 0.0, 0.2245], ["C", 0.1667, 0.1667, 0.2245], ["C", 0.3333, 0.5, 0.2245], ["C", 0.5, 0.8333, 0.2245], ["C", 0.5, 0.3333, 0.2245], ["C", 0.6667, 0.6667, 0.2245], ["C", 0.8333, 0.0, 0.2245], ["C", 0.6667, 0.1667, 0.2245], ["C", 0.8333, 0.5, 0.2245], ["C", 0.0, 0.8333, 0.2245], ["C", 0.0, 0.3333, 0.2245], ["H", 0.1667, 0.6667, 0.2469], ["H", 0.3333, 0.0, 0.2469], ["H", 0.1667, 0.1667, 0.2469], ["H", 0.3333, 0.5, 0.2469], ["H", 0.5, 0.8333, 0.2469], ["H", 0.5, 0.3333, 0.2469], ["H", 0.6667, 0.6667, 0.2469], ["H", 0.8333, 0.0, 0.2469], ["H", 0.6667, 0.1667, 0.2469], ["H", 0.8333, 0.5, 0.2469], ["H", 0.0, 0.8333, 0.2469], ["H", 0.0, 0.3333, 0.2469], ["O", 0.8318, 0.185, 0.6089], ["O", 0.8817, 0.0889, 0.751], ["O", 0.3307, 0.1227, 0.6848], ["Si", 0.1966, 0.6181, 0.6299], ["O", 0.2292, 0.0825, 0.7921], ["N", 0.0259, 0.7111, 0.9165], ["Si", 0.507, 0.1571, 0.6213], ["Si", 0.335, 0.3323, 0.954], ["O", 0.8376, 0.4378, 0.7011], ["Si", 0.4976, 0.6686, 0.6198], ["O", 0.6, 0.4556, 0.724], ["N", 0.8699, 0.6995, 0.9651], ["Si", 0.349, 0.8451, 0.9517], ["Si", 0.9442, 0.9928, 0.7358], ["N", 0.3377, 0.6932, 0.962], ["O", 0.8489, 0.6149, 0.8293], ["O", 0.7143, 0.6606, 0.7904], ["Si", 0.8553, 0.8419, 0.9532], ["Si", 0.6846, 0.7467, 0.7662], ["Si", 0.7059, 0.4906, 0.8928], ["N", 0.3549, 0.1622, 0.6127], ["O", 0.5367, 0.62, 0.7518], ["O", 0.6596, 0.8773, 0.7771], ["La", 0.9885, 0.176, 0.9296], ["O", 0.9528, 0.8813, 0.8054], ["Si", 0.8857, 0.2424, 0.8287], ["O", 0.1697, 0.8167, 0.9656], ["N", 0.9254, 0.9691, 0.6993], ["O", 0.6425, 0.811, 0.6082], ["O", 0.3375, 0.1286, 0.8947], ["O", 0.3616, 0.0565, 0.7499], ["Si", 0.0064, 0.6756, 0.9493], ["O", 0.2021, 0.5915, 0.7452], ["Si", 0.9393, 0.8147, 0.6888], ["O", 0.3082, 0.419, 0.7275], ["O", 0.8471, 0.6876, 0.609], ["O", 0.7079, 0.8347, 0.9651], ["O", 0.3376, 0.3761, 0.6709], ["O", 0.0409, 0.8604, 0.8726], ["O", 0.778, 0.6614, 0.8877], ["O", 0.0649, 0.6312, 0.857], ["O", 0.5041, 0.0137, 0.6074], ["O", 0.5657, 0.161, 0.7091], ["O", 0.6768, 0.308, 0.9665], ["O", 0.8059, 0.1381, 0.802], ["Si", 0.5016, 0.2048, 0.6821], ["Si", 0.7382, 0.2445, 0.8829], ["Si", 0.2252, 0.5086, 0.7205], ["O", 0.9944, 0.8503, 0.6552], ["O", 0.2806, 0.3189, 0.8666], ["O", 0.2261, 0.7418, 0.6519], ["Si", 0.1137, 0.205, 0.857], ["O", 0.3623, 0.9123, 0.921], ["La", 0.2014, 0.1568, 0.6511], ["O", 0.3311, 0.1875, 0.9663], ["O", 0.0486, 0.529, 0.6098], ["O", 0.6016, 0.3752, 0.6746], ["O", 0.1183, 0.0684, 0.744], ["O", 0.2, 0.4895, 0.6483], ["O", 0.9548, 0.1315, 0.6531], ["O", 0.4849, 0.6577, 0.6534], ["Si", 0.7463, 0.0521, 0.7723], ["Si", 0.9162, 0.3488, 0.6894], ["O", 0.1074, 0.2937, 0.6113], ["O", 0.5307, 0.1296, 0.6542], ["Si", 0.8026, 0.3767, 0.9426], ["O", 0.9906, 0.9952, 0.9671], ["O", 0.8928, 0.8816, 0.9201], ["O", 0.4777, 0.4745, 0.9656], ["O", 0.311, 0.8939, 0.8698], ["La", 0.4456, 0.8716, 0.6755], ["O", 0.9235, 0.3514, 0.6546], ["Si", 0.4635, 0.4535, 0.7406], ["O", 0.533, 0.4126, 0.8887], ["Si", 0.9905, 0.8265, 0.6217], ["O", 0.8173, 0.2751, 0.9158], ["N", 0.3466, 0.6738, 0.6084], ["O", 0.1289, 0.0829, 0.8408], ["O", 0.6478, 0.3049, 0.609], ["N", 0.9656, 0.5017, 0.9605], ["O", 0.3958, 0.3097, 0.761], ["Si", 0.3381, 0.5217, 0.6676], ["O", 0.0198, 0.1553, 0.8852], ["O", 0.8442, 0.1739, 0.9656], ["O", 0.9045, 0.4006, 0.8237], ["O", 0.5712, 0.1194, 0.8888], ["O", 0.7887, 0.6562, 0.6885], ["Si", 0.877, 0.7042, 0.8002], ["O", 0.4753, 0.9906, 0.9675], ["Si", 0.7131, 0.4873, 0.6978], ["Si", 0.2752, 0.1391, 0.7607], ["O", 0.1696, 0.8676, 0.8257], ["O", 0.3351, 0.6135, 0.6952], ["O", 0.1854, 0.327, 0.9661], ["O", 0.9714, 0.6755, 0.7781], ["O", 0.0464, 0.2679, 0.8342], ["Si", 0.3664, 0.2927, 0.8915], ["O", 0.8357, 0.1771, 0.6972], ["O", 0.4237, 0.8888, 0.7242], ["O", 0.6818, 0.9339, 0.6701], ["O", 0.0739, 0.4104, 0.7035], ["N", 0.7767, 0.413, 0.8712], ["Si", 0.9015, 0.5165, 0.8452], ["O", 0.7958, 0.18, 0.8585], ["O", 0.7337, 0.4568, 0.9246], ["O", 0.0013, 0.9763, 0.609], ["O", 0.4969, 0.5237, 0.6081], ["O", 0.8332, 0.8267, 0.7469], ["O", 0.0554, 0.8059, 0.7081], ["La", 0.1545, 0.7715, 0.7474], ["Si", 0.3972, 0.0141, 0.8938], ["Si", 0.1463, 0.8082, 0.8578], ["O", 0.1328, 0.828, 0.6081], ["Si", 0.501, 0.051, 0.736], ["O", 0.3017, 0.3192, 0.921], ["Si", 0.1177, 0.9803, 0.8158], ["Si", 0.8394, 0.0454, 0.6802], ["O", 0.6319, 0.0939, 0.7583], ["Si", 0.9399, 0.779, 0.8995], ["Si", 0.9605, 0.2577, 0.6319]]}, "definitions": "The barrier for holes is the channel's valence edge less the insulator's, and that for electrons is the insulator's conduction edge less the channel's. By our own rule, the glass's valence edge passes over one filled level for every 20 anions, which in oxides usually puts it 0.2 to 0.7 eV under the highest, and with nitrogen can put it further. Its conduction edge passes over up to as many empty levels that are spread over fewer than ten atoms.", "run_times": ["r²SCAN and HSE06 on the channel's crystal (8 atoms): 8 s on 16 vCPUs (Intel Xeon).", "melt, quench and vibrations of the glass with PET-MAD, 6 runs (114 atoms): 1,972 to 2,677 s each on 4 vCPUs (AMD EPYC).", "r²SCAN relaxation of the glass in the DFT code, 6 runs (114 atoms): 191 to 504 s each on 16 vCPUs (Intel Xeon).", "levels of the glass in the DFT code, once with HSE06 and twice with dielectric-dependent PBE0, 6 runs (114 atoms): 348 to 663 s each on 16 vCPUs (Intel Xeon).", "melt and quench of the insulator on the channel with PET-MAD, 10 runs (288 atoms): 1,220 to 2,070 s each on 16 vCPUs (AMD EPYC).", "r²SCAN relaxation of the stack in the DFT code, 10 runs (384 atoms): 210 to 698 s each on 16 vCPUs (Intel Xeon)."]}